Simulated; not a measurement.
{"material": "amorphous Si₀.₈In₀.₂O₁.₉ on GaN", "family": "amorphous insulators on GaN and silicon carbide", "design": {"channel": "GaN", "host": "Si", "guest": "In", "share": 0.2, "nitrogen": 0}, "what": "one periodic stack of amorphous Si₀.₈In₀.₂O₁.₉ and GaN(0001), with two interfaces", "formula": "Ga120In8H18N120O85Si32", "method": "Quenched from the melt with the learned potential PET-MAD, and partly relaxed in r²SCAN with the channel's inner planes held. The barriers use this stack's line-up, HSE06 edges for the channel, and dielectric-dependent PBE0 edges for the vibrating glass. The channel is two mirrored halves, whose backs are capped with hydrogen and face each other across a gap.", "check_against_measurements": {"summary": "Barriers for holes were compared with 18 photoemission values from three groups, mostly of simple oxides on GaN. A change of insulator within one group's values was 0.63 eV off, against 1.03 eV for predicting no change, but among the metal oxides alone it was hardly better than predicting no change. Barriers for electrons failed the same check (1.6 eV off, no better than no change), and oxynitrides, the interface's own dipole and the other properties are unchecked.", "properties": {"barrier for holes": {"bar": "missed, with an error in a change of 0.63 eV, where 0.5 was allowed and predicting no change gives 1.03", "least_change_taken_as_resolved": "0.65 eV"}}, "failed": {"barrier for electrons": "an error in a change of 1.63 eV, against a bar of 0.50 and 1.60 for predicting no change"}}, "known_limit": "Against 12 measured cases on GaN and SiC, ten of this method's conduction edges were within about 0.8 eV, as often high as low. MgO's was about 3 eV too low, and that of an oxide of Al and Ti 1.5 eV too high. So a change in the barrier for electrons between insulators was no better than predicting none.", "caveats": ["By our own rule, a cell is partly crystallised if its cations' strongest Bragg peak is over half a perfect crystal's. Glassy ones have 0.15 to 0.4 of it, and some lie between.", "The hybrid's gaps of these glasses can miss those of real films by about 2 eV either way. Silica's is 9.9 eV against a measured 8.9 (Afanas'ev and Stesmans, 2000), and MgO's barriers on GaN are 2.3 eV for holes and 0.1 for electrons, against a measured 1.2 and 2.8 (Supardan and colleagues, 2019)."], "against_photoemission": "This very pair wasn't compared. In the check's SiO₂ on GaN, the barrier for holes is within 0.1 eV of the median of 2 series of measurements (whose values span 1.2 eV). This design may miss by another amount.", "quench_ps": 13.8, "partly_crystallised": false, "strongest_bragg_peak_of_the_cations": 0.211, "barriers_ev": {"electrons": 1.17, "holes": 2.768}, "r2scan_gap_at_one_k_point_ev": 1.656, "largest_force_left_ev_angstrom": 0.108, "structure_from_learned_potential": {"lattice_angstrom": [[9.567, 5.524, 0.0], [-9.567, 5.524, 0.0], [0.0, 0.0, 47.101]], "sites_fractional": [["Ga", 0.003, 0.5025, 0.5958], ["Ga", 0.1713, 0.8333, 0.5953], ["Ga", 0.9996, 0.9988, 0.5941], ["Ga", 0.1701, 0.3384, 0.5935], ["Ga", 0.3388, 0.6685, 0.5972], ["Ga", 0.3263, 0.1611, 0.5975], ["Ga", 0.4994, 0.499, 0.5938], ["Ga", 0.6689, 0.836, 0.5937], ["Ga", 0.5029, 0.0049, 0.5957], ["Ga", 0.6674, 0.3355, 0.5948], ["Ga", 0.8343, 0.6652, 0.5967], ["Ga", 0.8477, 0.1753, 0.5988], ["N", 0.1727, 0.6664, 0.5824], ["N", 0.3345, 0.0019, 0.5818], ["N", 0.1648, 0.1664, 0.5816], ["N", 0.339, 0.505, 0.5811], ["N", 0.5022, 0.8373, 0.5821], ["N", 0.4932, 0.3283, 0.5824], ["N", 0.6692, 0.6663, 0.5818], ["N", 0.8348, 0.0032, 0.5824], ["N", 0.6763, 0.1715, 0.5836], ["N", 0.8352, 0.5028, 0.5818], ["N", 1.0, 0.8298, 0.5825], ["N", 0.0027, 0.3382, 0.5811], ["Ga", 0.1677, 0.6661, 0.541], ["Ga", 0.3335, 0.0006, 0.5408], ["Ga", 0.1672, 0.1668, 0.5405], ["Ga", 0.3341, 0.5013, 0.5402], ["Ga", 0.4994, 0.8337, 0.5408], ["Ga", 0.4982, 0.3318, 0.5408], ["Ga", 0.6675, 0.6664, 0.5404], ["Ga", 0.8337, 0.0015, 0.5408], ["Ga", 0.669, 0.1673, 0.5416], ["Ga", 0.834, 0.5008, 0.5407], ["Ga", 0.9998, 0.832, 0.5408], ["Ga", 0.9994, 0.3337, 0.5405], ["N", 0.0, 0.5, 0.527], ["N", 0.1667, 0.8333, 0.527], ["N", 0.0, 0.0, 0.527], ["N", 0.1667, 0.3333, 0.527], ["N", 0.3333, 0.6667, 0.527], ["N", 0.3333, 0.1667, 0.527], ["N", 0.5, 0.5, 0.527], ["N", 0.6667, 0.8333, 0.527], ["N", 0.5, 0.0, 0.527], ["N", 0.6667, 0.3333, 0.527], ["N", 0.8333, 0.6667, 0.527], ["N", 0.8333, 0.1667, 0.527], ["Ga", 0.0, 0.5, 0.4854], ["Ga", 0.1667, 0.8333, 0.4854], ["Ga", 0.0, 0.0, 0.4854], ["Ga", 0.1667, 0.3333, 0.4854], ["Ga", 0.3333, 0.6667, 0.4854], ["Ga", 0.3333, 0.1667, 0.4854], ["Ga", 0.5, 0.5, 0.4854], ["Ga", 0.6667, 0.8333, 0.4854], ["Ga", 0.5, 0.0, 0.4854], ["Ga", 0.6667, 0.3333, 0.4854], ["Ga", 0.8333, 0.6667, 0.4854], ["Ga", 0.8333, 0.1667, 0.4854], ["N", 0.1667, 0.6667, 0.4718], ["N", 0.3333, 1.0, 0.4718], ["N", 0.1667, 0.1667, 0.4718], ["N", 0.3333, 0.5, 0.4718], ["N", 0.5, 0.8333, 0.4718], ["N", 0.5, 0.3333, 0.4718], ["N", 0.6667, 0.6667, 0.4718], ["N", 0.8333, 1.0, 0.4718], ["N", 0.6667, 0.1667, 0.4718], ["N", 0.8333, 0.5, 0.4718], ["N", 0.0, 0.8333, 0.4718], ["N", 1.0, 0.3333, 0.4718], ["Ga", 0.1667, 0.6667, 0.4303], ["Ga", 0.3333, 1.0, 0.4303], ["Ga", 0.1667, 0.1667, 0.4303], ["Ga", 0.3333, 0.5, 0.4303], ["Ga", 0.5, 0.8333, 0.4303], ["Ga", 0.5, 0.3333, 0.4303], ["Ga", 0.6667, 0.6667, 0.4303], ["Ga", 0.8333, 1.0, 0.4303], ["Ga", 0.6667, 0.1667, 0.4303], ["Ga", 0.8333, 0.5, 0.4303], ["Ga", 0.0, 0.8333, 0.4303], ["Ga", 1.0, 0.3333, 0.4303], ["N", 0.0, 0.5, 0.4167], ["N", 0.1667, 0.8333, 0.4167], ["N", 0.0, 0.0, 0.4167], ["N", 0.1667, 0.3333, 0.4167], ["N", 0.3333, 0.6667, 0.4167], ["N", 0.3333, 0.1667, 0.4167], ["N", 0.5, 0.5, 0.4167], ["N", 0.6667, 0.8333, 0.4167], ["N", 0.5, 0.0, 0.4167], ["N", 0.6667, 0.3333, 0.4167], ["N", 0.8333, 0.6667, 0.4167], ["N", 0.8333, 0.1667, 0.4167], ["Ga", 0.0, 0.5, 0.3751], ["Ga", 0.1667, 0.8333, 0.3751], ["Ga", 0.0, 0.0, 0.3751], ["Ga", 0.1667, 0.3333, 0.3751], ["Ga", 0.3333, 0.6667, 0.3751], ["Ga", 0.3333, 0.1667, 0.3751], ["Ga", 0.5, 0.5, 0.3751], ["Ga", 0.6667, 0.8333, 0.3751], ["Ga", 0.5, 0.0, 0.3751], ["Ga", 0.6667, 0.3333, 0.3751], ["Ga", 0.8333, 0.6667, 0.3751], ["Ga", 0.8333, 0.1667, 0.3751], ["N", 0.1667, 0.6667, 0.3615], ["N", 0.3333, 1.0, 0.3615], ["N", 0.1667, 0.1667, 0.3615], ["N", 0.3333, 0.5, 0.3615], ["N", 0.5, 0.8333, 0.3615], ["N", 0.5, 0.3333, 0.3615], ["N", 0.6667, 0.6667, 0.3615], ["N", 0.8333, 1.0, 0.3615], ["N", 0.6667, 0.1667, 0.3615], ["N", 0.8333, 0.5, 0.3615], ["N", 0.0, 0.8333, 0.3615], ["N", 1.0, 0.3333, 0.3615], ["H", 0.3333, 1.0, 0.3399], ["H", 0.1667, 0.1667, 0.3399], ["H", 0.3333, 0.5, 0.3399], ["H", 0.5, 0.8333, 0.3399], ["H", 0.6667, 0.6667, 0.3399], ["H", 0.6667, 0.1667, 0.3399], ["H", 0.8333, 0.5, 0.3399], ["H", 0.0, 0.8333, 0.3399], ["H", 1.0, 0.3333, 0.3399], ["Ga", 0.0033, 0.4992, 0.0014], ["Ga", 0.1598, 0.8278, 0.9983], ["Ga", 0.9977, 0.9968, 0.9997], ["Ga", 0.1633, 0.3289, 0.0058], ["Ga", 0.3334, 0.6665, 0.9987], ["Ga", 0.3349, 0.1633, 0.9976], ["Ga", 0.5008, 0.4996, 0.9973], ["Ga", 0.6656, 0.827, 0.0014], ["Ga", 0.4949, 0.9908, 0.0003], ["Ga", 0.6729, 0.3292, 0.0006], ["Ga", 0.8227, 0.6526, 0.9972], ["Ga", 0.8245, 0.156, 0.003], ["N", 0.1696, 0.6687, 0.0141], ["N", 0.3272, 0.995, 0.0126], ["N", 0.168, 0.1634, 0.0133], ["N", 0.3317, 0.4965, 0.0123], ["N", 0.5005, 0.8284, 0.0147], ["N", 0.5026, 0.3311, 0.0115], ["N", 0.6635, 0.6594, 0.0139], ["N", 0.8329, 0.9959, 0.0154], ["N", 0.6594, 0.1571, 0.0152], ["N", 0.8375, 0.4973, 0.0143], ["N", 0.9909, 0.8256, 0.0119], ["N", 0.9941, 0.3248, 0.0143], ["Ga", 0.1681, 0.6683, 0.0549], ["Ga", 0.3322, 0.999, 0.0542], ["Ga", 0.167, 0.1645, 0.0553], ["Ga", 0.3355, 0.5019, 0.0549], ["Ga", 0.5006, 0.8332, 0.0552], ["Ga", 0.5003, 0.3332, 0.0538], ["Ga", 0.6669, 0.6656, 0.0547], ["Ga", 0.8333, 0.999, 0.0558], ["Ga", 0.6649, 0.1651, 0.0558], ["Ga", 0.834, 0.5006, 0.0551], ["Ga", 0.9982, 0.8313, 0.0539], ["Ga", 0.9982, 0.3325, 0.0561], ["N", 0.0, 0.5, 0.0687], ["N", 0.1667, 0.8333, 0.0687], ["N", 0.0, 0.0, 0.0687], ["N", 0.1667, 0.3333, 0.0687], ["N", 0.3333, 0.6667, 0.0687], ["N", 0.3333, 0.1667, 0.0687], ["N", 0.5, 0.5, 0.0687], ["N", 0.6667, 0.8333, 0.0687], ["N", 0.5, 0.0, 0.0687], ["N", 0.6667, 0.3333, 0.0687], ["N", 0.8333, 0.6667, 0.0687], ["N", 0.8333, 0.1667, 0.0687], ["Ga", 0.0, 0.5, 0.1103], ["Ga", 0.1667, 0.8333, 0.1103], ["Ga", 0.0, 0.0, 0.1103], ["Ga", 0.1667, 0.3333, 0.1103], ["Ga", 0.3333, 0.6667, 0.1103], ["Ga", 0.3333, 0.1667, 0.1103], ["Ga", 0.5, 0.5, 0.1103], ["Ga", 0.6667, 0.8333, 0.1103], ["Ga", 0.5, 0.0, 0.1103], ["Ga", 0.6667, 0.3333, 0.1103], ["Ga", 0.8333, 0.6667, 0.1103], ["Ga", 0.8333, 0.1667, 0.1103], ["N", 0.1667, 0.6667, 0.1239], ["N", 0.3333, 1.0, 0.1239], ["N", 0.1667, 0.1667, 0.1239], ["N", 0.3333, 0.5, 0.1239], ["N", 0.5, 0.8333, 0.1239], ["N", 0.5, 0.3333, 0.1239], ["N", 0.6667, 0.6667, 0.1239], ["N", 0.8333, 1.0, 0.1239], ["N", 0.6667, 0.1667, 0.1239], ["N", 0.8333, 0.5, 0.1239], ["N", 0.0, 0.8333, 0.1239], ["N", 1.0, 0.3333, 0.1239], ["Ga", 0.1667, 0.6667, 0.1654], ["Ga", 0.3333, 1.0, 0.1654], ["Ga", 0.1667, 0.1667, 0.1654], ["Ga", 0.3333, 0.5, 0.1654], ["Ga", 0.5, 0.8333, 0.1654], ["Ga", 0.5, 0.3333, 0.1654], ["Ga", 0.6667, 0.6667, 0.1654], ["Ga", 0.8333, 1.0, 0.1654], ["Ga", 0.6667, 0.1667, 0.1654], ["Ga", 0.8333, 0.5, 0.1654], ["Ga", 0.0, 0.8333, 0.1654], ["Ga", 1.0, 0.3333, 0.1654], ["N", 0.0, 0.5, 0.179], ["N", 0.1667, 0.8333, 0.179], ["N", 0.0, 0.0, 0.179], ["N", 0.1667, 0.3333, 0.179], ["N", 0.3333, 0.6667, 0.179], ["N", 0.3333, 0.1667, 0.179], ["N", 0.5, 0.5, 0.179], ["N", 0.6667, 0.8333, 0.179], ["N", 0.5, 0.0, 0.179], ["N", 0.6667, 0.3333, 0.179], ["N", 0.8333, 0.6667, 0.179], ["N", 0.8333, 0.1667, 0.179], ["Ga", 0.0, 0.5, 0.2206], ["Ga", 0.1667, 0.8333, 0.2206], ["Ga", 0.0, 0.0, 0.2206], ["Ga", 0.1667, 0.3333, 0.2206], ["Ga", 0.3333, 0.6667, 0.2206], ["Ga", 0.3333, 0.1667, 0.2206], ["Ga", 0.5, 0.5, 0.2206], ["Ga", 0.6667, 0.8333, 0.2206], ["Ga", 0.5, 0.0, 0.2206], ["Ga", 0.6667, 0.3333, 0.2206], ["Ga", 0.8333, 0.6667, 0.2206], ["Ga", 0.8333, 0.1667, 0.2206], ["N", 0.1667, 0.6667, 0.2341], ["N", 0.3333, 1.0, 0.2341], ["N", 0.1667, 0.1667, 0.2341], ["N", 0.3333, 0.5, 0.2341], ["N", 0.5, 0.8333, 0.2341], ["N", 0.5, 0.3333, 0.2341], ["N", 0.6667, 0.6667, 0.2341], ["N", 0.8333, 1.0, 0.2341], ["N", 0.6667, 0.1667, 0.2341], ["N", 0.8333, 0.5, 0.2341], ["N", 0.0, 0.8333, 0.2341], ["N", 1.0, 0.3333, 0.2341], ["H", 0.3333, 1.0, 0.2558], ["H", 0.1667, 0.1667, 0.2558], ["H", 0.3333, 0.5, 0.2558], ["H", 0.5, 0.8333, 0.2558], ["H", 0.6667, 0.6667, 0.2558], ["H", 0.6667, 0.1667, 0.2558], ["H", 0.8333, 0.5, 0.2558], ["H", 0.0, 0.8333, 0.2558], ["H", 1.0, 0.3333, 0.2558], ["Si", 0.6294, 0.4979, 0.9415], ["In", 0.5771, 0.5641, 0.8725], ["O", 0.881, 0.8685, 0.841], ["O", 0.5276, 0.5349, 0.6365], ["O", 0.6614, 0.328, 0.822], ["O", 0.699, 0.6596, 0.8086], ["O", 0.6967, 0.7287, 0.7535], ["O", 0.7114, 0.9248, 0.7992], ["O", 0.4843, 0.9718, 0.962], ["O", 0.9146, 0.3257, 0.9282], ["Si", 0.0322, 0.0058, 0.8354], ["Si", 0.429, 0.8331, 0.9427], ["O", 0.6933, 0.0401, 0.8751], ["O", 0.7989, 0.1128, 0.9619], ["O", 0.5958, 0.0977, 0.7598], ["O", 0.8465, 0.9912, 0.6873], ["O", 0.3981, 0.1233, 0.8238], ["O", 0.0253, 0.6002, 0.9208], ["O", 0.6494, 0.3757, 0.6314], ["Si", 0.067, 0.5312, 0.8374], ["O", 0.2388, 0.3805, 0.8318], ["In", 0.8577, 0.5387, 0.8879], ["O", 0.5434, 0.8542, 0.9186], ["O", 0.4682, 0.589, 0.7258], ["O", 0.7843, 0.1484, 0.7191], ["O", 0.1882, 0.3708, 0.6309], ["Si", 0.6787, 0.342, 0.6908], ["O", 0.3408, 0.9202, 0.6782], ["O", 0.4864, 0.3621, 0.8564], ["Si", 0.6464, 0.6047, 0.777], ["Si", 0.7659, 0.2237, 0.9433], ["O", 0.7988, 0.6511, 0.6394], ["O", 0.0599, 0.3999, 0.6748], ["O", 0.7662, 0.5637, 0.9621], ["O", 0.82, 0.9828, 0.9163], ["O", 0.0817, 0.5004, 0.9674], ["In", 0.8344, 0.8382, 0.6622], ["O", 0.2941, 0.8055, 0.9235], ["O", 0.3871, 0.6758, 0.6354], ["O", 0.3534, 0.511, 0.8795], ["Si", 0.3726, 0.2232, 0.9293], ["O", 0.9512, 0.7127, 0.8097], ["O", 0.474, 0.9221, 0.8211], ["O", 0.9127, 0.1943, 0.6357], ["O", 0.8427, 0.4236, 0.682], ["Si", 0.6779, 0.1807, 0.8844], ["O", 0.1161, 0.2735, 0.8814], ["O", 0.6369, 0.8718, 0.7236], ["Si", 0.3922, 0.5664, 0.7564], ["O", 0.6533, 0.7943, 0.876], ["O", 0.6302, 0.4559, 0.6814], ["O", 0.0834, 0.9835, 0.8045], ["Si", 0.1362, 0.0644, 0.6538], ["O", 0.2772, 0.1281, 0.6355], ["O", 0.0873, 0.6679, 0.6797], ["O", 0.7731, 0.6086, 0.8558], ["O", 0.5418, 0.3299, 0.9316], ["Si", 0.1808, 0.829, 0.6663], ["Si", 0.5242, 0.6835, 0.6476], ["In", 0.882, 0.7333, 0.7395], ["O", 0.546, 0.1603, 0.8666], ["O", 0.9877, 0.0336, 0.962], ["In", 0.6186, 0.8654, 0.8368], ["O", 0.571, 0.7013, 0.6802], ["O", 0.6539, 0.1466, 0.9185], ["O", 0.3938, 0.704, 0.7679], ["Si", 0.0615, 0.2839, 0.6528], ["O", 0.133, 0.0282, 0.862], ["O", 0.5635, 0.1907, 0.679], ["Si", 0.2379, 0.3899, 0.9015], ["O", 0.0025, 0.3645, 0.8436], ["O", 0.1093, 0.1805, 0.6691], ["O", 0.1748, 0.8144, 0.6329], ["O", 0.1035, 0.8522, 0.9033], ["O", 0.7147, 0.8415, 0.964], ["O", 0.2909, 0.9189, 0.8612], ["Si", 0.524, 0.254, 0.842], ["Si", 0.2185, 0.979, 0.883], ["O", 0.9954, 0.9731, 0.6333], ["Si", 0.3533, 0.9592, 0.8287], ["In", 0.8032, 0.4359, 0.7943], ["Si", 0.676, 0.9163, 0.8982], ["O", 0.0054, 0.1355, 0.8331], ["O", 0.3063, 0.322, 0.9204], ["Si", 0.6188, 0.7173, 0.7152], ["O", 0.6664, 0.8136, 0.6332], ["O", 0.1102, 0.7997, 0.9606], ["Si", 0.7217, 0.0028, 0.701], ["O", 0.6803, 0.3192, 0.7252], ["O", 0.5122, 0.5163, 0.9587], ["Si", 0.3317, 0.5379, 0.8449], ["O", 0.232, 0.4337, 0.7543], ["O", 0.7344, 0.307, 0.9662], ["O", 0.4789, 0.5131, 0.7769], ["O", 0.382, 0.6961, 0.9617], ["Si", 0.7205, 0.2135, 0.7414], ["O", 0.0105, 0.6064, 0.8568], ["O", 0.8549, 0.3235, 0.7632], ["O", 0.7726, 0.7235, 0.7045], ["Si", 0.0508, 0.4736, 0.9345], ["Si", 0.6545, 0.5017, 0.6482], ["Si", 0.4986, 0.032, 0.6665], ["Si", 0.9969, 0.5032, 0.6669], ["Si", 0.8308, 0.7131, 0.8295], ["O", 0.7456, 0.5399, 0.7659], ["Si", 0.0869, 0.8451, 0.7938], ["O", 0.9811, 0.5089, 0.6335], ["O", 0.799, 0.3371, 0.88], ["O", 0.1802, 0.4743, 0.9191], ["Si", 0.0889, 0.2843, 0.8481], ["O", 0.693, 0.5689, 0.9097], ["O", 0.3229, 0.1048, 0.9041], ["In", 0.5539, 0.9066, 0.7748], ["O", 0.0624, 0.8152, 0.76], ["O", 0.2309, 0.8615, 0.8052], ["O", 0.2369, 0.6096, 0.8397], ["O", 0.489, 0.6359, 0.836], ["In", 0.0656, 0.4195, 0.7703], ["O", 0.313, 0.152, 0.9595], ["O", 0.6045, 0.9834, 0.6785], ["O", 0.5036, 0.0338, 0.633], ["Si", 0.8338, 0.9844, 0.9506], ["O", 0.0214, 0.5184, 0.8024], ["O", 0.109, 0.9295, 0.6749], ["Si", 0.1373, 0.7729, 0.9287]]}, "structure_after_r2scan": {"lattice_angstrom": [[9.567, 5.524, 0.0], [-9.567, 5.524, 0.0], [0.0, 0.0, 47.101]], "sites_fractional": [["Ga", 0.002, 0.5036, 0.5955], ["Ga", 0.1706, 0.8343, 0.5951], ["Ga", 0.9995, 0.0003, 0.5938], ["Ga", 0.1694, 0.3396, 0.5934], ["Ga", 0.3377, 0.6695, 0.5968], ["Ga", 0.326, 0.1623, 0.5974], ["Ga", 0.4991, 0.5003, 0.5936], ["Ga", 0.6679, 0.8373, 0.5935], ["Ga", 0.5024, 0.0065, 0.5956], ["Ga", 0.6668, 0.3368, 0.5948], ["Ga", 0.8338, 0.6667, 0.5964], ["Ga", 0.847, 0.1763, 0.5986], ["N", 0.1718, 0.6675, 0.5823], ["N", 0.334, 0.0031, 0.5818], ["N", 0.1649, 0.168, 0.5816], ["N", 0.3386, 0.506, 0.5811], ["N", 0.5014, 0.8387, 0.5821], ["N", 0.493, 0.3298, 0.5825], ["N", 0.6685, 0.6676, 0.5818], ["N", 0.8343, 0.0042, 0.5824], ["N", 0.6757, 0.173, 0.5836], ["N", 0.8343, 0.504, 0.5817], ["N", 0.9997, 0.8312, 0.5824], ["N", 0.0022, 0.3393, 0.581], ["Ga", 0.1677, 0.6662, 0.5409], ["Ga", 0.3335, 0.0007, 0.5407], ["Ga", 0.1672, 0.1669, 0.5405], ["Ga", 0.334, 0.5014, 0.5401], ["Ga", 0.4993, 0.8338, 0.5407], ["Ga", 0.4981, 0.3319, 0.5407], ["Ga", 0.6676, 0.6666, 0.5403], ["Ga", 0.8337, 0.0017, 0.5407], ["Ga", 0.669, 0.1675, 0.5415], ["Ga", 0.834, 0.501, 0.5406], ["Ga", 0.9997, 0.8321, 0.5407], ["Ga", 0.9994, 0.3338, 0.5404], ["N", 0.0, 0.5, 0.527], ["N", 0.1667, 0.8333, 0.527], ["N", 0.0, 0.0, 0.527], ["N", 0.1667, 0.3333, 0.527], ["N", 0.3333, 0.6667, 0.527], ["N", 0.3333, 0.1667, 0.527], ["N", 0.5, 0.5, 0.527], ["N", 0.6667, 0.8333, 0.527], ["N", 0.5, 0.0, 0.527], ["N", 0.6667, 0.3333, 0.527], ["N", 0.8333, 0.6667, 0.527], ["N", 0.8333, 0.1667, 0.527], ["Ga", 0.0, 0.5, 0.4854], ["Ga", 0.1667, 0.8333, 0.4854], ["Ga", 0.0, 0.0, 0.4854], ["Ga", 0.1667, 0.3333, 0.4854], ["Ga", 0.3333, 0.6667, 0.4854], ["Ga", 0.3333, 0.1667, 0.4854], ["Ga", 0.5, 0.5, 0.4854], ["Ga", 0.6667, 0.8333, 0.4854], ["Ga", 0.5, 0.0, 0.4854], ["Ga", 0.6667, 0.3333, 0.4854], ["Ga", 0.8333, 0.6667, 0.4854], ["Ga", 0.8333, 0.1667, 0.4854], ["N", 0.1667, 0.6667, 0.4718], ["N", 0.3333, 1.0, 0.4718], ["N", 0.1667, 0.1667, 0.4718], ["N", 0.3333, 0.5, 0.4718], ["N", 0.5, 0.8333, 0.4718], ["N", 0.5, 0.3333, 0.4718], ["N", 0.6667, 0.6667, 0.4718], ["N", 0.8333, 1.0, 0.4718], ["N", 0.6667, 0.1667, 0.4718], ["N", 0.8333, 0.5, 0.4718], ["N", 0.0, 0.8333, 0.4718], ["N", 1.0, 0.3333, 0.4718], ["Ga", 0.1667, 0.6667, 0.4303], ["Ga", 0.3333, 1.0, 0.4303], ["Ga", 0.1667, 0.1667, 0.4303], ["Ga", 0.3333, 0.5, 0.4303], ["Ga", 0.5, 0.8333, 0.4303], ["Ga", 0.5, 0.3333, 0.4303], ["Ga", 0.6667, 0.6667, 0.4303], ["Ga", 0.8333, 1.0, 0.4303], ["Ga", 0.6667, 0.1667, 0.4303], ["Ga", 0.8333, 0.5, 0.4303], ["Ga", 0.0, 0.8333, 0.4303], ["Ga", 1.0, 0.3333, 0.4303], ["N", 0.0, 0.5, 0.4167], ["N", 0.1667, 0.8333, 0.4167], ["N", 0.0, 0.0, 0.4167], ["N", 0.1667, 0.3333, 0.4167], ["N", 0.3333, 0.6667, 0.4167], ["N", 0.3333, 0.1667, 0.4167], ["N", 0.5, 0.5, 0.4167], ["N", 0.6667, 0.8333, 0.4167], ["N", 0.5, 0.0, 0.4167], ["N", 0.6667, 0.3333, 0.4167], ["N", 0.8333, 0.6667, 0.4167], ["N", 0.8333, 0.1667, 0.4167], ["Ga", 0.0, 0.5, 0.3751], ["Ga", 0.1667, 0.8333, 0.3751], ["Ga", 0.0, 0.0, 0.3751], ["Ga", 0.1667, 0.3333, 0.3751], ["Ga", 0.3333, 0.6667, 0.3751], ["Ga", 0.3333, 0.1667, 0.3751], ["Ga", 0.5, 0.5, 0.3751], ["Ga", 0.6667, 0.8333, 0.3751], ["Ga", 0.5, 0.0, 0.3751], ["Ga", 0.6667, 0.3333, 0.3751], ["Ga", 0.8333, 0.6667, 0.3751], ["Ga", 0.8333, 0.1667, 0.3751], ["N", 0.1667, 0.6667, 0.3615], ["N", 0.3333, 1.0, 0.3615], ["N", 0.1667, 0.1667, 0.3615], ["N", 0.3333, 0.5, 0.3615], ["N", 0.5, 0.8333, 0.3615], ["N", 0.5, 0.3333, 0.3615], ["N", 0.6667, 0.6667, 0.3615], ["N", 0.8333, 1.0, 0.3615], ["N", 0.6667, 0.1667, 0.3615], ["N", 0.8333, 0.5, 0.3615], ["N", 0.0, 0.8333, 0.3615], ["N", 1.0, 0.3333, 0.3615], ["H", 0.3333, 1.0, 0.3399], ["H", 0.1667, 0.1667, 0.3399], ["H", 0.3333, 0.5, 0.3399], ["H", 0.5, 0.8333, 0.3399], ["H", 0.6667, 0.6667, 0.3399], ["H", 0.6667, 0.1667, 0.3399], ["H", 0.8333, 0.5, 0.3399], ["H", 0.0, 0.8333, 0.3399], ["H", 1.0, 0.3333, 0.3399], ["Ga", 0.0042, 0.5014, 0.0016], ["Ga", 0.1589, 0.8298, 0.9985], ["Ga", 0.9977, 0.9993, 0.9997], ["Ga", 0.1634, 0.3311, 0.0058], ["Ga", 0.3338, 0.669, 0.9987], ["Ga", 0.3343, 0.1657, 0.9978], ["Ga", 0.5003, 0.5017, 0.9975], ["Ga", 0.6657, 0.8289, 0.0014], ["Ga", 0.4942, 0.9929, 0.0005], ["Ga", 0.6729, 0.3313, 0.0008], ["Ga", 0.8227, 0.654, 0.9975], ["Ga", 0.8244, 0.1582, 0.0032], ["N", 0.1701, 0.671, 0.014], ["N", 0.3268, 0.9971, 0.0126], ["N", 0.1676, 0.1654, 0.0133], ["N", 0.3318, 0.4991, 0.0124], ["N", 0.5009, 0.8309, 0.0146], ["N", 0.5025, 0.3332, 0.0115], ["N", 0.6637, 0.6614, 0.0138], ["N", 0.8328, 0.998, 0.0153], ["N", 0.6593, 0.1587, 0.0151], ["N", 0.8378, 0.499, 0.0143], ["N", 0.9904, 0.8278, 0.0119], ["N", 0.9941, 0.3267, 0.0143], ["Ga", 0.1682, 0.6686, 0.0549], ["Ga", 0.3322, 0.9991, 0.0542], ["Ga", 0.167, 0.1646, 0.0553], ["Ga", 0.3355, 0.5021, 0.0549], ["Ga", 0.5006, 0.8335, 0.0552], ["Ga", 0.5003, 0.3333, 0.0539], ["Ga", 0.667, 0.6658, 0.0548], ["Ga", 0.8332, 0.9991, 0.0558], ["Ga", 0.6648, 0.1651, 0.0558], ["Ga", 0.834, 0.5008, 0.0552], ["Ga", 0.998, 0.8314, 0.054], ["Ga", 0.9981, 0.3326, 0.0561], ["N", 0.0, 0.5, 0.0687], ["N", 0.1667, 0.8333, 0.0687], ["N", 0.0, 0.0, 0.0687], ["N", 0.1667, 0.3333, 0.0687], ["N", 0.3333, 0.6667, 0.0687], ["N", 0.3333, 0.1667, 0.0687], ["N", 0.5, 0.5, 0.0687], ["N", 0.6667, 0.8333, 0.0687], ["N", 0.5, 0.0, 0.0687], ["N", 0.6667, 0.3333, 0.0687], ["N", 0.8333, 0.6667, 0.0687], ["N", 0.8333, 0.1667, 0.0687], ["Ga", 0.0, 0.5, 0.1103], ["Ga", 0.1667, 0.8333, 0.1103], ["Ga", 0.0, 0.0, 0.1103], ["Ga", 0.1667, 0.3333, 0.1103], ["Ga", 0.3333, 0.6667, 0.1103], ["Ga", 0.3333, 0.1667, 0.1103], ["Ga", 0.5, 0.5, 0.1103], ["Ga", 0.6667, 0.8333, 0.1103], ["Ga", 0.5, 0.0, 0.1103], ["Ga", 0.6667, 0.3333, 0.1103], ["Ga", 0.8333, 0.6667, 0.1103], ["Ga", 0.8333, 0.1667, 0.1103], ["N", 0.1667, 0.6667, 0.1239], ["N", 0.3333, 1.0, 0.1239], ["N", 0.1667, 0.1667, 0.1239], ["N", 0.3333, 0.5, 0.1239], ["N", 0.5, 0.8333, 0.1239], ["N", 0.5, 0.3333, 0.1239], ["N", 0.6667, 0.6667, 0.1239], ["N", 0.8333, 1.0, 0.1239], ["N", 0.6667, 0.1667, 0.1239], ["N", 0.8333, 0.5, 0.1239], ["N", 0.0, 0.8333, 0.1239], ["N", 1.0, 0.3333, 0.1239], ["Ga", 0.1667, 0.6667, 0.1654], ["Ga", 0.3333, 1.0, 0.1654], ["Ga", 0.1667, 0.1667, 0.1654], ["Ga", 0.3333, 0.5, 0.1654], ["Ga", 0.5, 0.8333, 0.1654], ["Ga", 0.5, 0.3333, 0.1654], ["Ga", 0.6667, 0.6667, 0.1654], ["Ga", 0.8333, 1.0, 0.1654], ["Ga", 0.6667, 0.1667, 0.1654], ["Ga", 0.8333, 0.5, 0.1654], ["Ga", 0.0, 0.8333, 0.1654], ["Ga", 1.0, 0.3333, 0.1654], ["N", 0.0, 0.5, 0.179], ["N", 0.1667, 0.8333, 0.179], ["N", 0.0, 0.0, 0.179], ["N", 0.1667, 0.3333, 0.179], ["N", 0.3333, 0.6667, 0.179], ["N", 0.3333, 0.1667, 0.179], ["N", 0.5, 0.5, 0.179], ["N", 0.6667, 0.8333, 0.179], ["N", 0.5, 0.0, 0.179], ["N", 0.6667, 0.3333, 0.179], ["N", 0.8333, 0.6667, 0.179], ["N", 0.8333, 0.1667, 0.179], ["Ga", 0.0, 0.5, 0.2206], ["Ga", 0.1667, 0.8333, 0.2206], ["Ga", 0.0, 0.0, 0.2206], ["Ga", 0.1667, 0.3333, 0.2206], ["Ga", 0.3333, 0.6667, 0.2206], ["Ga", 0.3333, 0.1667, 0.2206], ["Ga", 0.5, 0.5, 0.2206], ["Ga", 0.6667, 0.8333, 0.2206], ["Ga", 0.5, 0.0, 0.2206], ["Ga", 0.6667, 0.3333, 0.2206], ["Ga", 0.8333, 0.6667, 0.2206], ["Ga", 0.8333, 0.1667, 0.2206], ["N", 0.1667, 0.6667, 0.2341], ["N", 0.3333, 1.0, 0.2341], ["N", 0.1667, 0.1667, 0.2341], ["N", 0.3333, 0.5, 0.2341], ["N", 0.5, 0.8333, 0.2341], ["N", 0.5, 0.3333, 0.2341], ["N", 0.6667, 0.6667, 0.2341], ["N", 0.8333, 1.0, 0.2341], ["N", 0.6667, 0.1667, 0.2341], ["N", 0.8333, 0.5, 0.2341], ["N", 0.0, 0.8333, 0.2341], ["N", 1.0, 0.3333, 0.2341], ["H", 0.3333, 1.0, 0.2558], ["H", 0.1667, 0.1667, 0.2558], ["H", 0.3333, 0.5, 0.2558], ["H", 0.5, 0.8333, 0.2558], ["H", 0.6667, 0.6667, 0.2558], ["H", 0.6667, 0.1667, 0.2558], ["H", 0.8333, 0.5, 0.2558], ["H", 0.0, 0.8333, 0.2558], ["H", 1.0, 0.3333, 0.2558], ["Si", 0.6285, 0.5017, 0.9417], ["In", 0.5781, 0.5713, 0.8727], ["O", 0.8806, 0.8758, 0.8409], ["O", 0.5266, 0.5374, 0.6364], ["O", 0.6612, 0.3337, 0.8223], ["O", 0.699, 0.6663, 0.8085], ["O", 0.6959, 0.7348, 0.7533], ["O", 0.7097, 0.9309, 0.7989], ["O", 0.484, 0.9758, 0.962], ["O", 0.9153, 0.3306, 0.9282], ["Si", 0.0321, 0.013, 0.8355], ["Si", 0.4281, 0.8376, 0.9426], ["O", 0.6931, 0.0458, 0.8751], ["O", 0.7998, 0.117, 0.9619], ["O", 0.5953, 0.1032, 0.7596], ["O", 0.8446, 0.9954, 0.6871], ["O", 0.3981, 0.1303, 0.8243], ["O", 0.0257, 0.605, 0.9207], ["O", 0.6497, 0.3792, 0.6313], ["Si", 0.0677, 0.5386, 0.8374], ["O", 0.2392, 0.3877, 0.8317], ["In", 0.8575, 0.545, 0.8879], ["O", 0.5424, 0.8593, 0.9185], ["O", 0.4675, 0.5935, 0.7257], ["O", 0.7832, 0.1531, 0.7189], ["O", 0.1865, 0.3722, 0.6309], ["Si", 0.6783, 0.3465, 0.6906], ["O", 0.3397, 0.9246, 0.678], ["O", 0.4878, 0.3696, 0.8567], ["Si", 0.6466, 0.611, 0.777], ["Si", 0.7669, 0.2281, 0.9434], ["O", 0.7975, 0.655, 0.6392], ["O", 0.0587, 0.4024, 0.6746], ["O", 0.766, 0.5673, 0.9621], ["O", 0.8191, 0.9872, 0.9163], ["O", 0.0822, 0.5045, 0.9673], ["In", 0.833, 0.8426, 0.662], ["O", 0.2936, 0.8109, 0.9234], ["O", 0.3852, 0.6769, 0.6351], ["O", 0.3535, 0.5165, 0.8794], ["Si", 0.3712, 0.2279, 0.9294], ["O", 0.9519, 0.7207, 0.8099], ["O", 0.4742, 0.9295, 0.8216], ["O", 0.9113, 0.1966, 0.6356], ["O", 0.8425, 0.4278, 0.6817], ["Si", 0.6785, 0.1865, 0.8845], ["O", 0.1157, 0.2801, 0.8811], ["O", 0.6347, 0.8765, 0.7234], ["Si", 0.3919, 0.5707, 0.7564], ["O", 0.6528, 0.7997, 0.8761], ["O", 0.6297, 0.46, 0.6812], ["O", 0.0841, 0.9915, 0.8047], ["Si", 0.1347, 0.0668, 0.6536], ["O", 0.2758, 0.1303, 0.6354], ["O", 0.0872, 0.6708, 0.6795], ["O", 0.7736, 0.6161, 0.8558], ["O", 0.5405, 0.3341, 0.9315], ["Si", 0.1799, 0.8322, 0.6661], ["Si", 0.5222, 0.6852, 0.6475], ["In", 0.8824, 0.7415, 0.7397], ["O", 0.5464, 0.1668, 0.8669], ["O", 0.9865, 0.0346, 0.9618], ["In", 0.6192, 0.8719, 0.8368], ["O", 0.5688, 0.7043, 0.6801], ["O", 0.6548, 0.1516, 0.9186], ["O", 0.3937, 0.7082, 0.7679], ["Si", 0.0599, 0.2858, 0.6527], ["O", 0.1319, 0.0343, 0.8622], ["O", 0.5626, 0.1954, 0.6787], ["Si", 0.2376, 0.3954, 0.9013], ["O", 0.003, 0.3718, 0.8433], ["O", 0.1075, 0.1824, 0.6691], ["O", 0.1742, 0.8173, 0.6328], ["O", 0.1021, 0.8569, 0.9035], ["O", 0.7125, 0.845, 0.9638], ["O", 0.2897, 0.9248, 0.8615], ["Si", 0.5245, 0.2606, 0.8424], ["Si", 0.2167, 0.9843, 0.8832], ["O", 0.9944, 0.9759, 0.6331], ["Si", 0.3533, 0.9663, 0.8291], ["In", 0.8034, 0.4418, 0.7943], ["Si", 0.6752, 0.9217, 0.8982], ["O", 0.0056, 0.1429, 0.8329], ["O", 0.3053, 0.3269, 0.9202], ["Si", 0.6173, 0.7222, 0.7151], ["O", 0.6642, 0.8154, 0.633], ["O", 0.1096, 0.8031, 0.9607], ["Si", 0.7203, 0.0076, 0.7008], ["O", 0.6798, 0.324, 0.7249], ["O", 0.5113, 0.5195, 0.9589], ["Si", 0.3323, 0.5447, 0.8449], ["O", 0.2314, 0.4388, 0.7542], ["O", 0.7348, 0.3109, 0.9663], ["O", 0.4793, 0.5179, 0.7767], ["O", 0.3806, 0.7001, 0.9615], ["Si", 0.72, 0.2187, 0.7412], ["O", 0.0103, 0.6126, 0.8569], ["O", 0.8542, 0.3296, 0.763], ["O", 0.7716, 0.7296, 0.7046], ["Si", 0.0511, 0.4786, 0.9345], ["Si", 0.6541, 0.5052, 0.648], ["Si", 0.4974, 0.0365, 0.6663], ["Si", 0.9967, 0.5061, 0.6665], ["Si", 0.8307, 0.7206, 0.8295], ["O", 0.7475, 0.5477, 0.766], ["Si", 0.0879, 0.8534, 0.794], ["O", 0.981, 0.5112, 0.6332], ["O", 0.7996, 0.3431, 0.8801], ["O", 0.1803, 0.4797, 0.9189], ["Si", 0.0892, 0.2916, 0.8479], ["O", 0.6917, 0.5725, 0.9099], ["O", 0.3215, 0.1096, 0.9042], ["In", 0.5504, 0.9118, 0.7749], ["O", 0.0626, 0.8228, 0.7603], ["O", 0.2314, 0.8693, 0.8056], ["O", 0.2375, 0.6166, 0.8398], ["O", 0.4897, 0.6423, 0.8361], ["In", 0.0654, 0.4244, 0.7706], ["O", 0.3123, 0.1566, 0.9596], ["O", 0.6031, 0.9881, 0.6784], ["O", 0.5026, 0.0371, 0.6328], ["Si", 0.8329, 0.9875, 0.9506], ["O", 0.0221, 0.5258, 0.8024], ["O", 0.1075, 0.9318, 0.6747], ["Si", 0.1368, 0.7777, 0.9288]]}, "definitions": "The barrier for holes is the channel's valence edge less the insulator's, and that for electrons is the insulator's conduction edge less the channel's. By our own rule, the glass's valence edge passes over one filled level for every 20 anions, which in oxides usually puts it 0.2 to 0.7 eV under the highest, and with nitrogen can put it further. Its conduction edge passes over up to as many empty levels that are spread over fewer than ten atoms.", "run_times": ["r²SCAN and HSE06 on the channel's crystal (4 atoms): 11 s on 16 vCPUs (Intel Xeon).", "melt, quench and vibrations of the glass with PET-MAD, 6 runs (116 atoms): 4,463 to 4,695 s each on 4 vCPUs (AMD EPYC).", "r²SCAN relaxation of the glass in the DFT code, 6 runs (116 atoms): 132 to 743 s each on 16 vCPUs (AMD EPYC, Intel Xeon).", "levels of the glass in the DFT code, once with HSE06 and twice with dielectric-dependent PBE0, 6 runs (116 atoms): 223 to 407 s each on 16 vCPUs (AMD EPYC).", "melt and quench of the insulator on the channel with PET-MAD, 10 runs (293 atoms): 1,203 to 4,029 s each on 16 vCPUs (AMD EPYC).", "r²SCAN relaxation of the stack in the DFT code, 10 runs (383 atoms): 276 to 1,122 s each on 16 vCPUs (AMD EPYC, Intel Xeon)."]}